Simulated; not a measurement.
{"formula": "CaTiO3", "space_group": "Pm-3m", "property": "relaxed structure and ground state", "method": {"name": "r²SCAN+D4", "program": "dft", "in_general": "The crystal is relaxed with density functional theory in a plane-wave PAW code, using r²SCAN+D4, with spin. That is r²SCAN, a meta-GGA functional, with the D4 correction for dispersion forces. DFT starts from a learned potential's guess (PET-MAD or PET-OMat) where that lies near the starting structure, and from the starting structure too where the guess goes far. A few collinear magnetic orders are tried wherever a moment survives, and the relaxation keeps the starting symmetry unless such an order lowers it. All this is at 0 K, for perfectly ordered crystals, without zero-point energy, spin–orbit coupling or a Hubbard U. D4 adds an attraction between pairs of atoms, whose strength goes by their elements, their numbers of neighbours and their estimated charges, and a term for triples. For many elements the pairs' strength can change abruptly with the number of neighbours, which put steps of up to 40 meV per atom in the energies of their measured crystals as we scaled the cells. Such steps turned up with Be, Na, Mg, K, Ca, Cr, Mn, Fe, Co, Ni, Rb, Sr, Tc, Ru, Pd, In, Sn, Cs, Ba, Eu, Re, Os, Tl and Pb, though seldom with some of them. Smaller ones, of up to about 7 meV per atom, also turned up with some of the other elements, most often Mo and W."}, "notes": ["The dispersion term of r²SCAN+D4 can change abruptly with an atom's number of neighbours. As we scaled measured crystals' cells, this put steps of up to 25 meV per atom in the energies of some with Ca. We didn't check this crystal or its elements' references for such a step. One could make its cell and energy wrong."], "values": {"volume_Å3_per_atom": 11.37, "density_g_per_cm3": 3.97, "formation_energy_eV_per_atom": -3.429, "band_gap_eV": 2.34, "least_direct_gap_eV": 2.81, "magnetic_order": "none"}, "structure": {"cell": {"a": 3.845}, "sites": [["Ca", "1a", 0, 0, 0], ["Ti", "1b", 0.5, 0.5, 0.5], ["O", "3c", 0, 0.5, 0.5]], "relaxed_in": "r²SCAN+D4", "starting_structure": "a calculated one from the Materials Project", "before_relaxation": {"space_group": "Pm-3m", "cell": {"a": 3.889}, "sites": [["Ca", "1a", 0, 0, 0], ["Ti", "1b", 0.5, 0.5, 0.5], ["O", "3c", 0, 0.5, 0.5]]}}, "notes_on_the_results": {"notes": ["Relaxed CaTiO₃: space group Pm-3m, 5 atoms in the primitive cell, 11.37 Å³ per atom, 3.97 g/cm³", "Neighbours: Ca has 12 O at 2.72 Å [CaO₁₂ cuboctahedron]. Ti has 6 O at 1.92 Å [TiO₆ octahedron]. O has 2 Ti at 1.92 Å (180° apart) and 4 Ca at 2.72 Å. The shortest Ca–Ti distance is 3.33 Å, Ca–Ca 3.84 Å and Ti–Ti 3.84 Å.", "Formation energy: −3.429 eV per atom, from fcc Ca (space group Fm-3m), ω-Ti (space group P6/mmm; r²SCAN+D4 puts this form 18 meV per atom lower than hcp Ti) and O₂ molecules.", "Magnetism: no moments survive from a start with parallel spins.", "Band gap (r²SCAN+D4): 2.34 eV, indirect, from R to Γ. The least direct gap is 2.81 eV, at Γ."], "on_the_method": {"caveats": ["At room temperature the crystal is orthorhombic, so a measurement may be of that form and not of this one."]}}, "run_times": {"this_calculation": ["r²SCAN+D4 single point, 2 runs (5 atoms): 3 s (256 k-points, spin-polarised) and 4 s (686 k-points) on 4 vCPUs (Intel Xeon).", "r²SCAN+D4 relaxation (5 atoms, 256 k-points, 5 steps): 4 s on 4 vCPUs (Intel Xeon).", "r²SCAN+D4 single point with band energies, 2 runs (5 atoms, 256 k-points): 3 s (bands at 16 k-points) and 5 s (bands at 72 k-points) on 4 vCPUs (Intel Xeon).", "Together these used 76 vCPU-seconds."]}}